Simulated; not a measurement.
{"formula": "NH4CsBr2", "space_group": "I4_1/amd", "property": "electric field gradients and quadrupole couplings", "method": {"name": "r²SCAN", "program": "dft", "known_error": "In our tests on 74 crystals, 83 quadrupole couplings of various elements lay typically 10% from the measured ones, and within 25% four times in five, though small ones can be far off."}, "notes": ["The gradients are for atoms at rest. Vzz is the tensor's principal value of largest size. A coupling is the size of eQVzz/h, for the isotope's tabulated quadrupole moment Q (Stone, IAEA, INDC(NDS)-0833, 2021).", "Our tests had no ²H, and no ¹⁴N in a molecule. Where water or a CH₃, NH₃ or NH₄ group turns, a measured coupling is an average, and can be far smaller.", "The remaining notes are on the crystal's structure and ground state.", "The gap in r²SCAN is typically 20 to 30% too narrow, by our tests."], "structure": {"origin_choice": 2, "cell": {"a": 7.062, "c": 14.272}, "sites": [["Cs", "4a", 0, 0.75, 0.125], ["N", "4b", 0, 0.25, 0.375], ["H", "16h", 0, 0.1311, 0.4161], ["Br", "8e", 0, 0.25, 0.1391]], "relaxed_in": "r²SCAN", "starting_structure": "a calculated one from the Alexandria database"}, "values": {"sites": {"Cs": {"Vzz_1e21_V_per_m2": 4.34, "asymmetry": 0.0, "isotope": "133Cs", "quadrupole_coupling_size_MHz": 0.36, "highest_NQR_line_MHz": 0.077}, "N": {"Vzz_1e21_V_per_m2": -0.31, "asymmetry": 0.0, "isotope": "14N", "quadrupole_coupling_size_MHz": 0.155, "highest_NQR_line_MHz": 0.116}, "H": {"Vzz_1e21_V_per_m2": 3.13, "asymmetry": 0.03, "isotope": "2H", "quadrupole_coupling_size_MHz": 0.217, "highest_NQR_line_MHz": 0.164}, "Br": {"Vzz_1e21_V_per_m2": 4.24, "asymmetry": 0.73, "Vzz_axis": "at right angles to c (towards a neighbouring H)", "isotope": "79Br", "quadrupole_coupling_size_MHz": 31.6, "highest_NQR_line_MHz": 17.2}}}, "ground_state": {"method": "r²SCAN", "program": "dft", "energy_above_hull_meV_per_atom": 30, "magnetic_order": "none"}, "notes_on_the_results": {"notes": ["By Löwdin's projections, Br's p orbital along the axis of Vzz holds 1.88 electrons, and the two across it 1.86 each on average. These counts move charge from anions to cations, so they compare only between sites with like neighbours, and to about 0.03 electron. In our tests an imbalance of under 0.2 electron followed the gradient poorly."]}, "run_times": {"this_property": ["r²SCAN single point with electric field gradients (16 atoms, 147 k-points): 15 s on 4 vCPUs (Intel Xeon).", "r²SCAN single point (16 atoms, 147 k-points): 18 s on 4 vCPUs (Intel Xeon).", "Together these used 2.2 vCPU-minutes."]}}